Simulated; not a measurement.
{"formula": "HgAu2Te2", "space_group": "C2/m", "property": "Bader charges", "method": {"name": "r²SCAN+rVV10, with Bader's analysis of the density", "program": "our DFT code", "known_error": "In our tests on over 100 crystals, our DFT code's and VASP's mean charges of an element differed by 0.01 e in the median, and by about 0.3 e at most, in perchlorates, where our DFT code's match a calculation with all the electrons."}, "notes": ["A Bader charge is not an oxidation state: in a salt it's usually smaller, and in an alloy it also counts how the atoms share the space.", "Our own script averages the atoms' charges, and gives any maximum of the density on a bond between two like atoms of a non-metal or metalloid to those atoms.", "The values leave out spin–orbit coupling.", "The remaining notes are on the crystal's structure and ground state.", "Without spin–orbit coupling, a narrow gap in r²SCAN+rVV10 of a compound of Sb, Te, Hg or Tl can be too wide as well as too narrow."], "caution": "The crystal's structure or ground state is in some doubt; see the notes after the results.", "structure": {"cell": {"a": 8.704, "b": 7.736, "c": 4.703, "beta": 114.1}, "sites": [["Hg", "2a", 0, 0, 0], ["Au", "4f", 0.25, 0.25, 0.5], ["Te", "4i", 0.2878, 0, 0.8951]], "relaxed_in": "r²SCAN+rVV10", "starting_structure": "a calculated one from the Alexandria database"}, "values": {"mean_charges_e": {"Hg": 0.19, "Au": -0.23, "Te": 0.14}, "mean_basin_volumes_Å3": {"Hg": 25.3, "Au": 28.8, "Te": 30.8}}, "ground_state": {"method": "r²SCAN+rVV10", "program": "our DFT code", "energy_above_hull_meV_per_atom": 69, "magnetic_order": "none"}, "notes_on_the_results": {"notes": ["The remaining notes are on the crystal's structure and ground state.", "The crystal's relaxation moved far from the starting structure.", "The crystal's strongest bonds, judged by their lengths, formed layers before its relaxation, and now form a three-dimensional network."]}, "run_times": {"this_property": ["Our DFT code, r²SCAN+rVV10 single point with Bader charges (5 atoms, 288 k-points): 34 s on 4 vCPUs (Intel Xeon)."]}}